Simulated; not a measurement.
{"formula": "CuInGa4Te8", "space_group": "P-42m", "property": "effective masses", "method": {"name": "r²SCAN+rVV10 without spin–orbit coupling or phonons, as the bare bands' conductivity masses, averaged over each edge's carriers at 300 K", "program": "The DFT code and BoltzTraP2 26.3.1", "known_error": "In our tests against HSE06 with spin–orbit coupling, r²SCAN's mean masses were 8% off for the electrons of 12 semiconductors and 13% off for the holes of nine, which were mostly too light."}, "notes": ["A carrier's mass is the harmonic mean over directions.", "The distance to the next band is the least at one k-point, among the states within 0.1 eV of the edge.", "Spin–orbit coupling on its heavy atoms can change the masses markedly.", "Spin–orbit coupling splits a degenerate valence top, and can make the holes' density-of-states mass lighter.", "The remaining notes are on the crystal's structure and ground state.", "r²SCAN+rVV10 puts Cu's and Ag's filled d levels too high, so such a compound's gap is typically 0.6 to 1.1 eV too narrow, and can close.", "With spin–orbit coupling a gap in r²SCAN+rVV10 is usually too narrow, so it needn't be nearer the real one than the gap without."], "structure": {"cell": {"a": 5.932, "c": 12.141}, "sites": [["Cu", "1a", 0, 0, 0], ["In", "1b", 0.5, 0.5, 0.5], ["Ga", "4m", 0, 0.5, 0.2377], ["Te", "4n", 0.2207, 0.2207, 0.3743], ["Te", "4n", 0.2622, 0.2622, 0.8902]], "relaxed_in": "r²SCAN+rVV10", "starting_structure": "a calculated one, made by putting other elements into a structure from the Materials Project or the Crystallography Open Database and relaxing it with the learned potential PET-OMat"}, "values": {"electron_mass_mₑ": 0.24, "electron_masses_by_direction_mₑ": {"in the ab plane": 0.23, "along c": 0.25}, "electron_density_of_states_mass_mₑ": 0.46, "effective_density_of_conduction_states_at_300_K_per_cm3": 7.8e+18, "conduction_bottom_at": "M", "distance_to_the_next_conduction_band_eV": 0.0, "hole_mass_mₑ": 0.58, "hole_masses_by_direction_mₑ": {"in the ab plane": 0.46, "along c": 1.2}, "hole_density_of_states_mass_mₑ": 2.2, "effective_density_of_valence_states_at_300_K_per_cm3": 8.2e+19, "valence_top_at": "Γ", "distance_to_the_next_valence_band_eV": 0.0}, "ground_state": {"method": "r²SCAN+rVV10", "program": "dft", "energy_above_hull_meV_per_atom": 11, "magnetic_order": "none"}, "notes_on_the_results": {"notes": ["Two bands meet at the conduction bottom, to within 5 meV.", "Two bands meet at the valence top, to within 5 meV."]}, "run_times": {"this_property": ["r²SCAN+rVV10 single point with band energies, 6 runs (14 atoms, 64 k-points): from 15 s (bands at 24 k-points) to 75 s (bands at 320 k-points) on 16 vCPUs (AMD EPYC), summing to 5.0 min.", "BoltzTraP2, band interpolation and Boltzmann transport (14 atoms, 6 bands, 600 irreducible k-points): 11 s on 4 vCPUs (AMD EPYC).", "Together these used 80 vCPU-minutes."]}}